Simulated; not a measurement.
{"material": "amorphous Mg₀.₆Ti₀.₄O₁.₄ on GaAs", "family": "amorphous insulators on silicon, germanium and other cubic channels", "design": {"channel": "GaAs", "host": "Mg", "guest": "Ti", "share": 0.4, "nitrogen": 0}, "what": "one periodic stack of amorphous Mg₀.₆Ti₀.₄O₁.₄ and GaAs(001), with two interfaces", "formula": "Ga48Mg36Ti24As40O96", "method": "A stack is periodic, with two abrupt interfaces on GaAs(001), and has no native oxide, interlayer, hydrogen or fixed charge. Both of the channel's faces end in Ga. The insulator has just enough extra anions to take the electrons of the faces' cut bonds. The insulator was melted and quenched between the faces by the learned potential PET-MAD, with every mass set to 25 u, under restraints that keep the channel whole, its back bonds free of anions, the anions apart and the film unpolarised. Then r²SCAN relaxed it for up to about eight steps at one k-point, with the channel's inner planes held, and lined up the two sides by the potentials at their atoms. The insulator's edges are medians over 6 cells of the glass alone, which PET-MAD quenched and r²SCAN relaxed. They are from PBE0 with 1/ε∞ of exact exchange, in one snapshot of PET-MAD's zero-point and 300 K vibrations. The channel's edges are HSE06's at r²SCAN's lattice, with the valence edge raised as spin–orbit coupling raises r²SCAN's. The code is our DFT code, but for the channel's lattice and spin–orbit shift and the glass's ε∞, which are VASP's.", "check_against_measurements": {"summary": "This method failed its check, against internal photoemission from one group on 12 channels and photoemission from seven groups on silicon. Between channels, a change in the insulator's conduction edge over the channel's valence edge was 0.68 eV off (root mean square), where 0.5 was allowed and predicting no change gives 0.70. A change of insulator was 0.69 eV off for electrons, against 0.64, and 0.87 for holes, against 0.92. Without silica, both were about twice as far off as predicting no change. Against internal photoemission, the conduction edges of insulators other than silica lay 0.5 eV too low on silicon, on average, and 0.5 eV too high on germanium. Barriers for holes were 0.7 eV too high on average, and Al₂O₃'s and HfO₂'s on silicon 0.9 to 2.3 eV too high. Nine of the alloy channels weren't compared, SiGe among them. The channel's gap, which the barrier for electrons subtracts, is unchecked, as are the density, the permittivity and the bonds.", "properties": {}}, "caveats": ["The potential feels no long-range field, and it sets where the ions near the interface end up, and so the interface's dipole. Melting eight pairs again in r²SCAN moved their mean barriers by up to 0.7 eV, and the standard errors leave that out.", "A stack has a gap if r²SCAN gives it over 0.3 eV at its one k-point. The others are averaged in, and the mean is unsound if they are the majority.", "By our own rule, a cell is partly crystallised if its cations' strongest Bragg peak is over half a perfect crystal's. Glassy ones have 0.15 to 0.4 of it, and some lie between.", "The hybrid's gaps of these glasses can miss those of real films by about 2 eV either way. Silica's is 9.9 eV against a measured 8.9 (Afanas'ev and Stesmans, 2000)."], "this_stack": {"electron_barrier_ev": 1.255, "hole_barrier_ev": 3.362, "r2scan_gap_at_one_k_point_ev": 1.363}, "mean_of_all_stacks": {"electron_barrier_ev": 1.76, "hole_barrier_ev": 2.858, "percent_with_a_gap": 100.0}, "partly_crystallised": false, "strongest_bragg_peak_of_the_cations": 0.37, "mean_atom_of_the_channel_faces": {"bonds_to_insulator_anions": 2.0, "bonds_to_insulator_cations": 0.312, "bonds_along_the_face": 0.0, "share_with_under_four_bonds": 0.0}, "largest_force_left_ev_angstrom": 0.421, "quench_ps": 14.7, "structure_from_learned_potential": {"lattice_angstrom": [[11.336, 0.0, 0.0], [0.0, 11.336, 0.0], [0.0, 0.0, 31.784]], "sites_fractional": [["Ga", 0.9722, 0.9826, 0.4447], ["Ga", 0.2701, 0.282, 0.4473], ["Ga", 0.0209, 0.5125, 0.4447], ["Ga", 0.2253, 0.7294, 0.4507], ["Ga", 0.5242, 0.022, 0.4506], ["Ga", 0.7429, 0.2215, 0.4527], ["Ga", 0.484, 0.4788, 0.4426], ["Ga", 0.7861, 0.7659, 0.4454], ["As", 0.1317, 0.3787, 0.3999], ["As", 0.3797, 0.1303, 0.4059], ["As", 0.1265, 0.8763, 0.4043], ["As", 0.371, 0.6264, 0.4036], ["As", 0.6339, 0.3674, 0.4053], ["As", 0.8731, 0.1266, 0.4002], ["As", 0.625, 0.8719, 0.406], ["As", 0.8837, 0.6248, 0.3992], ["Ga", 0.0013, 0.2505, 0.3569], ["Ga", 0.2518, 0.0025, 0.3596], ["Ga", 0.0048, 0.7539, 0.3567], ["Ga", 0.2534, 0.5037, 0.3558], ["Ga", 0.5025, 0.2507, 0.3582], ["Ga", 0.7463, 0.9971, 0.3579], ["Ga", 0.5009, 0.7519, 0.3589], ["Ga", 0.7518, 0.5007, 0.3581], ["As", 0.125, 0.125, 0.3121], ["As", 0.375, 0.375, 0.3121], ["As", 0.125, 0.625, 0.3121], ["As", 0.375, 0.875, 0.3121], ["As", 0.625, 0.125, 0.3121], ["As", 0.875, 0.375, 0.3121], ["As", 0.625, 0.625, 0.3121], ["As", 0.875, 0.875, 0.3121], ["Ga", 0.0, 0.0, 0.2675], ["Ga", 0.25, 0.25, 0.2675], ["Ga", 0.0, 0.5, 0.2675], ["Ga", 0.25, 0.75, 0.2675], ["Ga", 0.5, 0.0, 0.2675], ["Ga", 0.75, 0.25, 0.2675], ["Ga", 0.5, 0.5, 0.2675], ["Ga", 0.75, 0.75, 0.2675], ["As", 0.125, 0.375, 0.2229], ["As", 0.375, 0.125, 0.2229], ["As", 0.125, 0.875, 0.2229], ["As", 0.375, 0.625, 0.2229], ["As", 0.625, 0.375, 0.2229], ["As", 0.875, 0.125, 0.2229], ["As", 0.625, 0.875, 0.2229], ["As", 0.875, 0.625, 0.2229], ["Ga", 0.0, 0.25, 0.1783], ["Ga", 0.25, 0.0, 0.1783], ["Ga", 0.0, 0.75, 0.1783], ["Ga", 0.25, 0.5, 0.1783], ["Ga", 0.5, 0.25, 0.1783], ["Ga", 0.75, 0.0, 0.1783], ["Ga", 0.5, 0.75, 0.1783], ["Ga", 0.75, 0.5, 0.1783], ["As", 0.125, 0.125, 0.1338], ["As", 0.375, 0.375, 0.1338], ["As", 0.125, 0.625, 0.1338], ["As", 0.375, 0.875, 0.1338], ["As", 0.625, 0.125, 0.1338], ["As", 0.875, 0.375, 0.1338], ["As", 0.625, 0.625, 0.1338], ["As", 0.875, 0.875, 0.1338], ["Ga", 0.003, 0.0019, 0.0881], ["Ga", 0.2502, 0.2551, 0.0886], ["Ga", 0.0026, 0.5057, 0.0879], ["Ga", 0.2483, 0.7561, 0.0848], ["Ga", 0.4925, 0.004, 0.0908], ["Ga", 0.7515, 0.2503, 0.0896], ["Ga", 0.5023, 0.5027, 0.0866], ["Ga", 0.7484, 0.7466, 0.0916], ["As", 0.1435, 0.3937, 0.0428], ["As", 0.367, 0.126, 0.0428], ["As", 0.117, 0.8877, 0.0353], ["As", 0.3905, 0.6413, 0.04], ["As", 0.6284, 0.3656, 0.0409], ["As", 0.8929, 0.1457, 0.0463], ["As", 0.6301, 0.8843, 0.0526], ["As", 0.866, 0.6248, 0.0449], ["Ga", 0.0057, 0.2881, 0.9984], ["Ga", 0.1994, 0.0707, 0.9934], ["Ga", 0.9478, 0.7809, 0.0003], ["Ga", 0.2855, 0.503, 0.9948], ["Ga", 0.5383, 0.1978, 0.0027], ["Ga", 0.7682, 0.0042, 0.013], ["Ga", 0.5117, 0.7908, 0.9994], ["Ga", 0.7797, 0.4658, 0.999], ["Ti", 0.0675, 0.1449, 0.625], ["O", 0.1089, 0.9982, 0.6127], ["O", 0.5375, 0.5258, 0.4956], ["O", 0.9485, 0.1487, 0.6616], ["Mg", 0.7849, 0.6271, 0.8341], ["Ti", 0.9979, 0.4465, 0.8497], ["O", 0.8171, 0.2313, 0.5036], ["O", 0.1787, 0.2435, 0.6458], ["O", 0.2258, 0.5952, 0.9532], ["O", 0.8702, 0.4894, 0.6348], ["O", 0.8113, 0.1741, 0.8595], ["O", 0.6951, 0.9606, 0.9024], ["Mg", 0.3477, 0.561, 0.9128], ["O", 0.122, 0.1018, 0.8603], ["O", 0.911, 0.3995, 0.9729], ["O", 0.5367, 0.3431, 0.5612], ["O", 0.8049, 0.9257, 0.6415], ["O", 0.6788, 0.5574, 0.7304], ["Mg", 0.9805, 0.1946, 0.846], ["O", 0.6442, 0.1055, 0.4751], ["O", 0.702, 0.3614, 0.7929], ["Mg", 0.3208, 0.3958, 0.8372], ["O", 0.9885, 0.5897, 0.5616], ["O", 0.5624, 0.1543, 0.7433], ["Mg", 0.826, 0.8341, 0.9218], ["O", 0.3982, 0.4331, 0.9555], ["Mg", 0.3369, 0.1903, 0.6616], ["O", 0.1027, 0.6314, 0.4711], ["O", 0.5113, 0.3928, 0.7183], ["O", 0.1746, 0.8321, 0.9149], ["Mg", 0.0961, 0.933, 0.8705], ["Mg", 0.0911, 0.3705, 0.6796], ["O", 0.4995, 0.6261, 0.8953], ["O", 0.3709, 0.0269, 0.6792], ["Mg", 0.986, 0.6093, 0.7492], ["O", 0.3861, 0.8915, 0.5832], ["Ti", 0.8772, 0.8727, 0.5897], ["Ti", 0.6554, 0.9295, 0.6789], ["O", 0.03, 0.9298, 0.7081], ["O", 0.0646, 0.2017, 0.5671], ["O", 0.0402, 0.5869, 0.8784], ["O", 0.6279, 0.5989, 0.8085], ["Ti", 0.5578, 0.2083, 0.5929], ["O", 0.84, 0.4694, 0.8623], ["Mg", 0.1422, 0.823, 0.6095], ["O", 0.6449, 0.5088, 0.652], ["Ti", 0.6383, 0.638, 0.9227], ["Mg", 0.9001, 0.8252, 0.682], ["O", 0.5443, 0.9313, 0.7288], ["O", 0.5016, 0.2411, 0.6479], ["Ti", 0.603, 0.244, 0.6973], ["Mg", 0.568, 0.0167, 0.9389], ["Mg", 0.7399, 0.0959, 0.5304], ["O", 0.4103, 0.5622, 0.563], ["Mg", 0.4607, 0.6165, 0.8331], ["O", 0.3401, 0.0426, 0.7912], ["O", 0.2974, 0.8772, 0.7448], ["Ti", 0.2239, 0.231, 0.5493], ["Ti", 0.6352, 0.632, 0.5248], ["O", 0.029, 0.8585, 0.5525], ["Ti", 0.5025, 0.5239, 0.6806], ["Mg", 0.7523, 0.7104, 0.7462], ["O", 0.034, 0.0412, 0.7834], ["O", 0.6304, 0.7408, 0.9642], ["O", 0.9556, 0.428, 0.4873], ["Mg", 0.986, 0.2615, 0.5022], ["Mg", 0.7221, 0.3311, 0.8548], ["O", 0.9468, 0.7074, 0.9478], ["Ti", 0.41, 0.0612, 0.7349], ["Ti", 0.3756, 0.016, 0.5473], ["O", 0.5411, 0.7507, 0.5404], ["O", 0.5912, 0.0577, 0.5701], ["O", 0.8675, 0.6543, 0.7007], ["Mg", 0.8398, 0.3087, 0.7549], ["Ti", 0.9905, 0.5915, 0.6172], ["O", 0.2588, 0.0523, 0.9386], ["O", 0.6697, 0.091, 0.675], ["O", 0.0534, 0.3298, 0.8809], ["O", 0.7579, 0.6591, 0.4889], ["O", 0.4433, 0.8911, 0.9581], ["Mg", 0.6929, 0.0284, 0.756], ["O", 0.1285, 0.6906, 0.726], ["Ti", 0.4284, 0.4341, 0.5337], ["Ti", 0.7986, 0.5046, 0.6902], ["O", 0.8795, 0.7114, 0.7895], ["O", 0.2982, 0.5609, 0.854], ["Ti", 0.7842, 0.0148, 0.8602], ["Mg", 0.1037, 0.6795, 0.9271], ["O", 0.2164, 0.0464, 0.5381], ["Mg", 0.7152, 0.4255, 0.6032], ["Mg", 0.3889, 0.8867, 0.6455], ["Mg", 0.1138, 0.6987, 0.5299], ["O", 0.7621, 0.6931, 0.8903], ["O", 0.7551, 0.8166, 0.5665], ["O", 0.7232, 0.534, 0.5572], ["O", 0.374, 0.1672, 0.5736], ["Mg", 0.8813, 0.5562, 0.9201], ["O", 0.2401, 0.8058, 0.6622], ["O", 0.8838, 0.0363, 0.5716], ["O", 0.2098, 0.6851, 0.5822], ["O", 0.4437, 0.4476, 0.7955], ["O", 0.7127, 0.2447, 0.6034], ["O", 0.9674, 0.3224, 0.8028], ["O", 0.2221, 0.3048, 0.7964], ["Mg", 0.3646, 0.7318, 0.5499], ["O", 0.3427, 0.2033, 0.7248], ["O", 0.3672, 0.5045, 0.6521], ["O", 0.4382, 0.9881, 0.4981], ["O", 0.561, 0.8544, 0.6425], ["O", 0.3198, 0.2932, 0.8865], ["O", 0.7371, 0.3297, 0.7018], ["O", 0.8706, 0.882, 0.4695], ["O", 0.357, 0.928, 0.8679], ["O", 0.0626, 0.2393, 0.7305], ["Mg", 0.2464, 0.5873, 0.6912], ["Mg", 0.9197, 0.8828, 0.8015], ["O", 0.1796, 0.2528, 0.4954], ["Mg", 0.1928, 0.1275, 0.804], ["O", 0.7594, 0.8681, 0.7202], ["O", 0.4357, 0.643, 0.712], ["O", 0.4196, 0.7673, 0.8038], ["Mg", 0.5893, 0.874, 0.5799], ["O", 0.5707, 0.3497, 0.8841], ["O", 0.4875, 0.1792, 0.9462], ["O", 0.0125, 0.0709, 0.4934], ["Ti", 0.1706, 0.8381, 0.7121], ["Ti", 0.9856, 0.0922, 0.7312], ["Ti", 0.0509, 0.0173, 0.5446], ["O", 0.1655, 0.8235, 0.8241], ["O", 0.7561, 0.96, 0.8077], ["O", 0.2622, 0.7719, 0.5033], ["O", 0.9744, 0.7586, 0.6275], ["O", 0.6483, 0.0841, 0.9872], ["O", 0.9203, 0.9206, 0.8676], ["O", 0.2005, 0.4382, 0.725], ["Ti", 0.3152, 0.8837, 0.8125], ["Mg", 0.1757, 0.2045, 0.9075], ["O", 0.3785, 0.3818, 0.4746], ["O", 0.2767, 0.3797, 0.5602], ["O", 0.8391, 0.1291, 0.745], ["Mg", 0.2668, 0.5272, 0.6005], ["Mg", 0.4501, 0.7864, 0.7431], ["Ti", 0.4526, 0.3148, 0.918], ["Mg", 0.3549, 0.3616, 0.7481], ["Ti", 0.1002, 0.3704, 0.767], ["Mg", 0.8002, 0.1091, 0.6315], ["O", 0.076, 0.5195, 0.7981], ["O", 0.7229, 0.5172, 0.9473], ["O", 0.1191, 0.5193, 0.6433], ["O", 0.9357, 0.4445, 0.7242], ["Mg", 0.1589, 0.6443, 0.8336], ["O", 0.1056, 0.1896, 0.9683], ["Ti", 0.3131, 0.9111, 0.9218], ["Mg", 0.8661, 0.5381, 0.5211], ["Ti", 0.5992, 0.4687, 0.7745], ["O", 0.8515, 0.9017, 0.9791]]}, "structure_after_r2scan": {"lattice_angstrom": [[11.336, 0.0, 0.0], [0.0, 11.336, 0.0], [0.0, 0.0, 31.784]], "sites_fractional": [["Ga", 0.9549, 0.9744, 0.4432], ["Ga", 0.2632, 0.2678, 0.4458], ["Ga", 0.0244, 0.5069, 0.443], ["Ga", 0.2182, 0.7295, 0.4493], ["Ga", 0.5301, 0.0244, 0.452], ["Ga", 0.7374, 0.2301, 0.4551], ["Ga", 0.475, 0.4737, 0.4443], ["Ga", 0.7771, 0.7475, 0.4445], ["As", 0.1334, 0.3737, 0.3983], ["As", 0.3829, 0.1258, 0.4054], ["As", 0.1214, 0.8786, 0.4046], ["As", 0.3689, 0.6259, 0.4048], ["As", 0.628, 0.3691, 0.4059], ["As", 0.8655, 0.1292, 0.4014], ["As", 0.6251, 0.8703, 0.4069], ["As", 0.885, 0.6181, 0.3982], ["Ga", 0.9987, 0.2485, 0.357], ["Ga", 0.2525, 0.0013, 0.3594], ["Ga", 0.0034, 0.7525, 0.3566], ["Ga", 0.2538, 0.5033, 0.3557], ["Ga", 0.5016, 0.25, 0.3581], ["Ga", 0.7439, 0.9959, 0.3581], ["Ga", 0.5, 0.7516, 0.3593], ["Ga", 0.7492, 0.4975, 0.3579], ["As", 0.125, 0.125, 0.3121], ["As", 0.375, 0.375, 0.3121], ["As", 0.125, 0.625, 0.3121], ["As", 0.375, 0.875, 0.3121], ["As", 0.625, 0.125, 0.3121], ["As", 0.875, 0.375, 0.3121], ["As", 0.625, 0.625, 0.3121], ["As", 0.875, 0.875, 0.3121], ["Ga", 0.0, 0.0, 0.2675], ["Ga", 0.25, 0.25, 0.2675], ["Ga", 0.0, 0.5, 0.2675], ["Ga", 0.25, 0.75, 0.2675], ["Ga", 0.5, 0.0, 0.2675], ["Ga", 0.75, 0.25, 0.2675], ["Ga", 0.5, 0.5, 0.2675], ["Ga", 0.75, 0.75, 0.2675], ["As", 0.125, 0.375, 0.2229], ["As", 0.375, 0.125, 0.2229], ["As", 0.125, 0.875, 0.2229], ["As", 0.375, 0.625, 0.2229], ["As", 0.625, 0.375, 0.2229], ["As", 0.875, 0.125, 0.2229], ["As", 0.625, 0.875, 0.2229], ["As", 0.875, 0.625, 0.2229], ["Ga", 0.0, 0.25, 0.1783], ["Ga", 0.25, 0.0, 0.1783], ["Ga", 0.0, 0.75, 0.1783], ["Ga", 0.25, 0.5, 0.1783], ["Ga", 0.5, 0.25, 0.1783], ["Ga", 0.75, 0.0, 0.1783], ["Ga", 0.5, 0.75, 0.1783], ["Ga", 0.75, 0.5, 0.1783], ["As", 0.125, 0.125, 0.1338], ["As", 0.375, 0.375, 0.1338], ["As", 0.125, 0.625, 0.1338], ["As", 0.375, 0.875, 0.1338], ["As", 0.625, 0.125, 0.1338], ["As", 0.875, 0.375, 0.1338], ["As", 0.625, 0.625, 0.1338], ["As", 0.875, 0.875, 0.1338], ["Ga", 0.0028, 0.0004, 0.0873], ["Ga", 0.25, 0.2533, 0.0882], ["Ga", 0.002, 0.5039, 0.0879], ["Ga", 0.248, 0.7544, 0.084], ["Ga", 0.4919, 0.002, 0.0901], ["Ga", 0.751, 0.249, 0.0895], ["Ga", 0.5017, 0.5005, 0.0865], ["Ga", 0.7486, 0.7452, 0.0909], ["As", 0.1371, 0.3875, 0.0421], ["As", 0.3616, 0.1198, 0.0415], ["As", 0.1121, 0.8811, 0.0334], ["As", 0.3869, 0.6335, 0.0385], ["As", 0.6222, 0.3583, 0.0407], ["As", 0.8877, 0.1405, 0.0451], ["As", 0.6251, 0.8777, 0.0505], ["As", 0.8624, 0.618, 0.0441], ["Ga", 0.9992, 0.2799, 0.9972], ["Ga", 0.1938, 0.0611, 0.9917], ["Ga", 0.9393, 0.7731, 0.998], ["Ga", 0.275, 0.4951, 0.994], ["Ga", 0.5328, 0.1895, 0.0014], ["Ga", 0.762, 0.9998, 0.0112], ["Ga", 0.5066, 0.7801, 0.9971], ["Ga", 0.7731, 0.457, 0.9993], ["Ti", 0.0399, 0.1119, 0.6218], ["O", 0.0833, 0.966, 0.6081], ["O", 0.5235, 0.5071, 0.4986], ["O", 0.919, 0.1127, 0.6586], ["Mg", 0.7574, 0.599, 0.8319], ["Ti", 0.9725, 0.4206, 0.8483], ["O", 0.8054, 0.2639, 0.5078], ["O", 0.1468, 0.2098, 0.6456], ["O", 0.21, 0.5835, 0.952], ["O", 0.8331, 0.448, 0.6333], ["O", 0.7835, 0.1465, 0.8575], ["O", 0.6707, 0.9371, 0.9014], ["Mg", 0.3267, 0.5414, 0.9108], ["O", 0.0968, 0.0761, 0.8574], ["O", 0.9022, 0.391, 0.9714], ["O", 0.5144, 0.3113, 0.5603], ["O", 0.7699, 0.8879, 0.637], ["O", 0.6458, 0.5232, 0.728], ["Mg", 0.9532, 0.1697, 0.8476], ["O", 0.6447, 0.1127, 0.4786], ["O", 0.674, 0.3286, 0.7907], ["Mg", 0.2936, 0.3681, 0.8354], ["O", 0.9508, 0.5415, 0.5599], ["O", 0.5285, 0.1169, 0.7405], ["Mg", 0.7835, 0.8084, 0.9265], ["O", 0.3817, 0.4191, 0.954], ["Mg", 0.3066, 0.1606, 0.6598], ["O", 0.1073, 0.626, 0.4716], ["O", 0.4781, 0.355, 0.7159], ["O", 0.1524, 0.8158, 0.9143], ["Mg", 0.07, 0.9068, 0.8683], ["Mg", 0.0561, 0.3357, 0.6783], ["O", 0.4789, 0.6062, 0.8935], ["O", 0.3388, 0.9958, 0.675], ["Mg", 0.9562, 0.5755, 0.7457], ["O", 0.3547, 0.8585, 0.5767], ["Ti", 0.8438, 0.8403, 0.5857], ["Ti", 0.6207, 0.8939, 0.675], ["O", 0.9984, 0.892, 0.7023], ["O", 0.0482, 0.1719, 0.5649], ["O", 0.0177, 0.5614, 0.8775], ["O", 0.6011, 0.5648, 0.8068], ["Ti", 0.5161, 0.1645, 0.5893], ["O", 0.815, 0.4438, 0.8603], ["Mg", 0.1073, 0.7881, 0.6047], ["O", 0.6083, 0.4697, 0.6501], ["Ti", 0.6183, 0.6162, 0.9209], ["Mg", 0.8664, 0.788, 0.6774], ["O", 0.5105, 0.8951, 0.7244], ["O", 0.4742, 0.2039, 0.646], ["Ti", 0.572, 0.2074, 0.6954], ["Mg", 0.5504, 0.0038, 0.939], ["Mg", 0.7241, 0.1229, 0.5386], ["O", 0.384, 0.5298, 0.5648], ["Mg", 0.4378, 0.5905, 0.8313], ["O", 0.3075, 0.0074, 0.789], ["O", 0.2656, 0.8481, 0.7395], ["Ti", 0.2144, 0.193, 0.547], ["Ti", 0.6272, 0.6175, 0.5255], ["O", 0.9947, 0.8272, 0.5497], ["Ti", 0.4654, 0.4836, 0.6779], ["Mg", 0.7235, 0.6752, 0.7426], ["O", 0.0065, 0.9986, 0.7777], ["O", 0.6233, 0.7337, 0.9588], ["O", 0.9646, 0.4132, 0.4832], ["Mg", 0.9855, 0.245, 0.4995], ["Mg", 0.6971, 0.3051, 0.8531], ["O", 0.9247, 0.6915, 0.9465], ["Ti", 0.3749, 0.0223, 0.7311], ["Ti", 0.3183, 0.928, 0.5266], ["O", 0.5126, 0.7222, 0.538], ["O", 0.5835, 0.0279, 0.5719], ["O", 0.8361, 0.617, 0.6969], ["Mg", 0.8116, 0.273, 0.7535], ["Ti", 0.9492, 0.5518, 0.6154], ["O", 0.2452, 0.0354, 0.9357], ["O", 0.6412, 0.0549, 0.6737], ["O", 0.029, 0.3046, 0.8797], ["O", 0.7377, 0.6332, 0.4844], ["O", 0.4266, 0.8757, 0.957], ["Mg", 0.6615, 0.9918, 0.752], ["O", 0.099, 0.6564, 0.7219], ["Ti", 0.4105, 0.4074, 0.533], ["Ti", 0.7637, 0.465, 0.6878], ["O", 0.85, 0.6805, 0.786], ["O", 0.2758, 0.5346, 0.8519], ["Ti", 0.7573, 0.9866, 0.8573], ["Mg", 0.0824, 0.6616, 0.9258], ["O", 0.1772, 0.0077, 0.5292], ["Mg", 0.6689, 0.3873, 0.5989], ["Mg", 0.3532, 0.8628, 0.6381], ["Mg", 0.0583, 0.6579, 0.53], ["O", 0.7399, 0.6677, 0.8878], ["O", 0.7255, 0.7761, 0.5616], ["O", 0.6998, 0.5047, 0.5566], ["O", 0.3496, 0.1275, 0.5706], ["Mg", 0.863, 0.5366, 0.9192], ["O", 0.2081, 0.7735, 0.6564], ["O", 0.8569, 0.0103, 0.5713], ["O", 0.1781, 0.6521, 0.5745], ["O", 0.4149, 0.4136, 0.7929], ["O", 0.688, 0.2097, 0.5972], ["O", 0.9393, 0.2919, 0.8021], ["O", 0.1941, 0.2735, 0.7948], ["Mg", 0.3409, 0.6905, 0.5499], ["O", 0.3083, 0.1663, 0.7231], ["O", 0.3302, 0.4609, 0.6495], ["O", 0.4379, 0.9813, 0.4967], ["O", 0.5253, 0.8261, 0.6373], ["O", 0.2993, 0.2726, 0.886], ["O", 0.7068, 0.295, 0.7004], ["O", 0.8709, 0.8582, 0.4674], ["O", 0.3375, 0.8965, 0.8665], ["O", 0.0314, 0.2038, 0.7301], ["Mg", 0.2151, 0.5492, 0.6891], ["Mg", 0.888, 0.8554, 0.798], ["O", 0.1733, 0.2194, 0.4914], ["Mg", 0.1584, 0.0935, 0.7991], ["O", 0.7269, 0.8317, 0.7161], ["O", 0.3972, 0.6049, 0.7084], ["O", 0.3928, 0.7357, 0.7994], ["Mg", 0.5576, 0.8532, 0.5744], ["O", 0.5479, 0.3352, 0.8823], ["O", 0.4712, 0.1656, 0.9459], ["O", 0.9722, 0.0638, 0.4935], ["Ti", 0.1397, 0.804, 0.7069], ["Ti", 0.9548, 0.0566, 0.7268], ["Ti", 0.0161, 0.9912, 0.542], ["O", 0.1439, 0.793, 0.824], ["O", 0.7229, 0.9307, 0.8051], ["O", 0.2741, 0.7864, 0.5003], ["O", 0.9395, 0.7218, 0.6225], ["O", 0.6425, 0.0782, 0.9839], ["O", 0.8962, 0.9008, 0.8618], ["O", 0.1682, 0.4029, 0.7229], ["Ti", 0.2917, 0.8532, 0.8118], ["Mg", 0.1576, 0.1804, 0.9049], ["O", 0.3656, 0.3725, 0.473], ["O", 0.2563, 0.3457, 0.5571], ["O", 0.8097, 0.0934, 0.7421], ["Mg", 0.2324, 0.4902, 0.5967], ["Mg", 0.4133, 0.7512, 0.7383], ["Ti", 0.4321, 0.2986, 0.9171], ["Mg", 0.3236, 0.324, 0.7466], ["Ti", 0.0702, 0.3373, 0.7658], ["Mg", 0.7671, 0.0744, 0.6286], ["O", 0.0487, 0.49, 0.7964], ["O", 0.705, 0.5015, 0.9481], ["O", 0.0827, 0.4856, 0.64], ["O", 0.9048, 0.4088, 0.7223], ["Mg", 0.1346, 0.6151, 0.8315], ["O", 0.0986, 0.1794, 0.9672], ["Ti", 0.2935, 0.8904, 0.9208], ["Mg", 0.8325, 0.4605, 0.5186], ["Ti", 0.5698, 0.4354, 0.7725], ["O", 0.8416, 0.893, 0.9775]]}, "definitions": "The barrier for holes is the channel's valence edge less the insulator's, and that for electrons is the insulator's conduction edge less the channel's. By our own rule, the glass's valence edge passes over one filled level for every 20 anions, which in oxides usually puts it 0.2 to 0.7 eV under the highest, and with nitrogen can put it further. Its conduction edge passes over up to as many empty levels that are spread over fewer than ten atoms.", "run_times": ["r²SCAN and HSE06 on the channel's crystal in our DFT code (8 atoms): 46 s on 16 vCPUs (Intel Xeon).", "melt, quench and vibrations of the glass with PET-MAD, 6 runs (120 atoms): 4,976 to 8,808 s each on 4 vCPUs (AMD EPYC).", "r²SCAN relaxation of the glass in our DFT code, 6 runs (120 atoms): 245 to 860 s each on 16 vCPUs (AMD EPYC, Intel Xeon).", "levels of the glass in our DFT code, once with HSE06 and twice with dielectric-dependent PBE0, 6 runs (120 atoms): 356 to 1,437 s each on 16 vCPUs (AMD EPYC, Intel Xeon).", "melt and quench of the insulator on the channel with PET-MAD, 10 runs (244 atoms): 561 to 2,334 s each on 16 vCPUs (AMD EPYC, Intel Xeon).", "r²SCAN relaxation of the stack in our DFT code, 10 runs (244 atoms): 209 to 630 s each on 16 vCPUs (AMD EPYC, Intel Xeon)."]}